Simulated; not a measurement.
{"material": "amorphous Mg₀.₈Zn₀.₂O₀.₇₃N₀.₁₈ on GaN", "family": "amorphous insulators on GaN and silicon carbide", "design": {"channel": "GaN", "host": "Mg", "guest": "Zn", "share": 0.2, "nitrogen": 0.2}, "what": "one periodic stack of amorphous Mg₀.₈Zn₀.₂O₀.₇₃N₀.₁₈ and GaN(0001), with two interfaces", "formula": "Ga120Mg63Zn16H18N136O64", "method": "Quenched from the melt with the learned potential PET-MAD, and partly relaxed in r²SCAN with the channel's inner planes held. The barriers use this stack's line-up, HSE06 edges for the channel, and dielectric-dependent PBE0 edges for the vibrating glass. The channel is two mirrored halves, whose backs are capped with hydrogen and face each other across a gap.", "check_against_measurements": {"summary": "Barriers for holes were compared with 18 photoemission values from three groups, mostly of simple oxides on GaN. A change of insulator within one group's values was 0.63 eV off, against 1.03 eV for predicting no change, but among the metal oxides alone it was hardly better than predicting no change. Barriers for electrons failed the same check (1.6 eV off, no better than no change), and oxynitrides, the interface's own dipole and the other properties are unchecked.", "properties": {"barrier for holes": {"bar": "missed, with an error in a change of 0.63 eV, where 0.5 was allowed and predicting no change gives 1.03", "least_change_taken_as_resolved": "0.65 eV"}}, "failed": {"barrier for electrons": "an error in a change of 1.63 eV, against a bar of 0.50 and 1.60 for predicting no change"}}, "caveats": ["The hybrid's gaps of these glasses can miss those of real films by about 2 eV either way. Silica's is 9.9 eV against a measured 8.9 (Afanas'ev and Stesmans, 2000), and MgO's barriers on GaN are 2.3 eV for holes and 0.1 for electrons, against a measured 1.2 and 2.8 (Supardan and colleagues, 2019)."], "why_null": "On GaN, this method put the conduction edge about 3 eV too low for MgO, and 1.5 eV too high for an oxide of Al and Ti, so it gives no barrier for electrons for insulators like those.", "caution": "Some of these results are doubtful; see the notes after them.", "against_photoemission": "This very pair wasn't compared. In the check's MgO on GaN, the insulator's conduction edge over the channel's valence edge is 2.91 eV below one group's measured value, and the barrier for holes is 1.12 eV above one group's measured value. Nitrogen moves the valence edge, and this design may miss by another amount.", "quench_ps": 13.8, "barriers_ev": {"electrons": null, "holes": 0.664}, "r2scan_gap_at_one_k_point_ev": 1.661, "largest_force_left_ev_angstrom": 0.049, "structure_from_learned_potential": {"lattice_angstrom": [[9.567, 5.524, 0.0], [-9.567, 5.524, 0.0], [0.0, 0.0, 48.955]], "sites_fractional": [["Ga", 0.9969, 0.4958, 0.5718], ["Ga", 0.1685, 0.8318, 0.5659], ["Ga", 0.0054, 0.9969, 0.5768], ["Ga", 0.1696, 0.3364, 0.5722], ["Ga", 0.3365, 0.6722, 0.5775], ["Ga", 0.334, 0.1689, 0.5718], ["Ga", 0.5013, 0.5028, 0.5763], ["Ga", 0.6686, 0.8313, 0.5733], ["Ga", 0.505, 0.9985, 0.5725], ["Ga", 0.6638, 0.328, 0.5726], ["Ga", 0.8307, 0.6613, 0.5722], ["Ga", 0.8364, 0.1637, 0.5737], ["N", 0.1664, 0.6636, 0.5601], ["N", 0.336, 0.9998, 0.5599], ["N", 0.1651, 0.165, 0.5601], ["N", 0.3359, 0.5054, 0.5609], ["N", 0.5014, 0.8314, 0.5602], ["N", 0.5012, 0.3351, 0.5599], ["N", 0.6677, 0.6652, 0.56], ["N", 0.8384, 0.9962, 0.5606], ["N", 0.6692, 0.1654, 0.5595], ["N", 0.8309, 0.4959, 0.5597], ["N", 0.9998, 0.8302, 0.5603], ["N", 0.0011, 0.3329, 0.5594], ["Ga", 0.1676, 0.6642, 0.5196], ["Ga", 0.3358, 0.002, 0.5192], ["Ga", 0.1655, 0.1661, 0.5204], ["Ga", 0.3345, 0.5013, 0.5212], ["Ga", 0.4999, 0.8321, 0.5205], ["Ga", 0.5007, 0.335, 0.5203], ["Ga", 0.6655, 0.666, 0.5204], ["Ga", 0.834, 0.9994, 0.5209], ["Ga", 0.6677, 0.1669, 0.52], ["Ga", 0.8327, 0.4992, 0.5198], ["Ga", 0.998, 0.8337, 0.5196], ["Ga", 1.0, 0.3324, 0.5199], ["N", 0.0, 0.5, 0.507], ["N", 0.1667, 0.8333, 0.507], ["N", 0.0, 0.0, 0.507], ["N", 0.1667, 0.3333, 0.507], ["N", 0.3333, 0.6667, 0.507], ["N", 0.3333, 0.1667, 0.507], ["N", 0.5, 0.5, 0.507], ["N", 0.6667, 0.8333, 0.507], ["N", 0.5, 0.0, 0.507], ["N", 0.6667, 0.3333, 0.507], ["N", 0.8333, 0.6667, 0.507], ["N", 0.8333, 0.1667, 0.507], ["Ga", 0.0, 0.5, 0.467], ["Ga", 0.1667, 0.8333, 0.467], ["Ga", 0.0, 0.0, 0.467], ["Ga", 0.1667, 0.3333, 0.467], ["Ga", 0.3333, 0.6667, 0.467], ["Ga", 0.3333, 0.1667, 0.467], ["Ga", 0.5, 0.5, 0.467], ["Ga", 0.6667, 0.8333, 0.467], ["Ga", 0.5, 0.0, 0.467], ["Ga", 0.6667, 0.3333, 0.467], ["Ga", 0.8333, 0.6667, 0.467], ["Ga", 0.8333, 0.1667, 0.467], ["N", 0.1667, 0.6667, 0.454], ["N", 0.3333, 1.0, 0.454], ["N", 0.1667, 0.1667, 0.454], ["N", 0.3333, 0.5, 0.454], ["N", 0.5, 0.8333, 0.454], ["N", 0.5, 0.3333, 0.454], ["N", 0.6667, 0.6667, 0.454], ["N", 0.8333, 1.0, 0.454], ["N", 0.6667, 0.1667, 0.454], ["N", 0.8333, 0.5, 0.454], ["N", 0.0, 0.8333, 0.454], ["N", 1.0, 0.3333, 0.454], ["Ga", 0.1667, 0.6667, 0.414], ["Ga", 0.3333, 1.0, 0.414], ["Ga", 0.1667, 0.1667, 0.414], ["Ga", 0.3333, 0.5, 0.414], ["Ga", 0.5, 0.8333, 0.414], ["Ga", 0.5, 0.3333, 0.414], ["Ga", 0.6667, 0.6667, 0.414], ["Ga", 0.8333, 1.0, 0.414], ["Ga", 0.6667, 0.1667, 0.414], ["Ga", 0.8333, 0.5, 0.414], ["Ga", 0.0, 0.8333, 0.414], ["Ga", 1.0, 0.3333, 0.414], ["N", 0.0, 0.5, 0.4009], ["N", 0.1667, 0.8333, 0.4009], ["N", 0.0, 0.0, 0.4009], ["N", 0.1667, 0.3333, 0.4009], ["N", 0.3333, 0.6667, 0.4009], ["N", 0.3333, 0.1667, 0.4009], ["N", 0.5, 0.5, 0.4009], ["N", 0.6667, 0.8333, 0.4009], ["N", 0.5, 0.0, 0.4009], ["N", 0.6667, 0.3333, 0.4009], ["N", 0.8333, 0.6667, 0.4009], ["N", 0.8333, 0.1667, 0.4009], ["Ga", 0.0, 0.5, 0.3609], ["Ga", 0.1667, 0.8333, 0.3609], ["Ga", 0.0, 0.0, 0.3609], ["Ga", 0.1667, 0.3333, 0.3609], ["Ga", 0.3333, 0.6667, 0.3609], ["Ga", 0.3333, 0.1667, 0.3609], ["Ga", 0.5, 0.5, 0.3609], ["Ga", 0.6667, 0.8333, 0.3609], ["Ga", 0.5, 0.0, 0.3609], ["Ga", 0.6667, 0.3333, 0.3609], ["Ga", 0.8333, 0.6667, 0.3609], ["Ga", 0.8333, 0.1667, 0.3609], ["N", 0.1667, 0.6667, 0.3478], ["N", 0.3333, 1.0, 0.3478], ["N", 0.1667, 0.1667, 0.3478], ["N", 0.3333, 0.5, 0.3478], ["N", 0.5, 0.8333, 0.3478], ["N", 0.5, 0.3333, 0.3478], ["N", 0.6667, 0.6667, 0.3478], ["N", 0.8333, 1.0, 0.3478], ["N", 0.6667, 0.1667, 0.3478], ["N", 0.8333, 0.5, 0.3478], ["N", 0.0, 0.8333, 0.3478], ["N", 1.0, 0.3333, 0.3478], ["H", 0.3333, 1.0, 0.327], ["H", 0.1667, 0.1667, 0.327], ["H", 0.3333, 0.5, 0.327], ["H", 0.5, 0.8333, 0.327], ["H", 0.6667, 0.6667, 0.327], ["H", 0.6667, 0.1667, 0.327], ["H", 0.8333, 0.5, 0.327], ["H", 0.0, 0.8333, 0.327], ["H", 1.0, 0.3333, 0.327], ["Ga", 0.0028, 0.503, 0.0012], ["Ga", 0.1715, 0.8363, 0.0004], ["Ga", 0.0015, 0.003, 0.0006], ["Ga", 0.1707, 0.3368, 0.9999], ["Ga", 0.3353, 0.6679, 0.0012], ["Ga", 0.3382, 0.1696, 0.9987], ["Ga", 0.5032, 0.5038, 0.9985], ["Ga", 0.669, 0.8354, 0.001], ["Ga", 0.5018, 0.0047, 0.0014], ["Ga", 0.6688, 0.3381, 0.0013], ["Ga", 0.837, 0.6703, 0.0003], ["Ga", 0.834, 0.1687, 0.9975], ["N", 0.1697, 0.6699, 0.0137], ["N", 0.3348, 0.0041, 0.0134], ["N", 0.171, 0.1693, 0.0124], ["N", 0.3374, 0.5019, 0.0131], ["N", 0.5016, 0.8362, 0.0134], ["N", 0.5001, 0.3366, 0.0127], ["N", 0.6685, 0.6676, 0.013], ["N", 0.8352, 0.0028, 0.0132], ["N", 0.6691, 0.1708, 0.0134], ["N", 0.8363, 0.5041, 0.0137], ["N", 0.004, 0.8368, 0.013], ["N", 0.0027, 0.3348, 0.0129], ["Ga", 0.167, 0.6671, 0.0533], ["Ga", 0.3335, 0.0009, 0.0531], ["Ga", 0.1676, 0.1672, 0.0526], ["Ga", 0.334, 0.4999, 0.0529], ["Ga", 0.5003, 0.8337, 0.0532], ["Ga", 0.4996, 0.3337, 0.0527], ["Ga", 0.6666, 0.6663, 0.0529], ["Ga", 0.8337, 0.001, 0.0529], ["Ga", 0.6679, 0.1673, 0.053], ["Ga", 0.8338, 0.5006, 0.0533], ["Ga", 0.0005, 0.8338, 0.053], ["Ga", 1.0, 0.3328, 0.0526], ["N", 0.0, 0.5, 0.0661], ["N", 0.1667, 0.8333, 0.0661], ["N", 0.0, 0.0, 0.0661], ["N", 0.1667, 0.3333, 0.0661], ["N", 0.3333, 0.6667, 0.0661], ["N", 0.3333, 0.1667, 0.0661], ["N", 0.5, 0.5, 0.0661], ["N", 0.6667, 0.8333, 0.0661], ["N", 0.5, 0.0, 0.0661], ["N", 0.6667, 0.3333, 0.0661], ["N", 0.8333, 0.6667, 0.0661], ["N", 0.8333, 0.1667, 0.0661], ["Ga", 0.0, 0.5, 0.1061], ["Ga", 0.1667, 0.8333, 0.1061], ["Ga", 0.0, 0.0, 0.1061], ["Ga", 0.1667, 0.3333, 0.1061], ["Ga", 0.3333, 0.6667, 0.1061], ["Ga", 0.3333, 0.1667, 0.1061], ["Ga", 0.5, 0.5, 0.1061], ["Ga", 0.6667, 0.8333, 0.1061], ["Ga", 0.5, 0.0, 0.1061], ["Ga", 0.6667, 0.3333, 0.1061], ["Ga", 0.8333, 0.6667, 0.1061], ["Ga", 0.8333, 0.1667, 0.1061], ["N", 0.1667, 0.6667, 0.1192], ["N", 0.3333, 1.0, 0.1192], ["N", 0.1667, 0.1667, 0.1192], ["N", 0.3333, 0.5, 0.1192], ["N", 0.5, 0.8333, 0.1192], ["N", 0.5, 0.3333, 0.1192], ["N", 0.6667, 0.6667, 0.1192], ["N", 0.8333, 1.0, 0.1192], ["N", 0.6667, 0.1667, 0.1192], ["N", 0.8333, 0.5, 0.1192], ["N", 0.0, 0.8333, 0.1192], ["N", 1.0, 0.3333, 0.1192], ["Ga", 0.1667, 0.6667, 0.1592], ["Ga", 0.3333, 1.0, 0.1592], ["Ga", 0.1667, 0.1667, 0.1592], ["Ga", 0.3333, 0.5, 0.1592], ["Ga", 0.5, 0.8333, 0.1592], ["Ga", 0.5, 0.3333, 0.1592], ["Ga", 0.6667, 0.6667, 0.1592], ["Ga", 0.8333, 1.0, 0.1592], ["Ga", 0.6667, 0.1667, 0.1592], ["Ga", 0.8333, 0.5, 0.1592], ["Ga", 0.0, 0.8333, 0.1592], ["Ga", 1.0, 0.3333, 0.1592], ["N", 0.0, 0.5, 0.1722], ["N", 0.1667, 0.8333, 0.1722], ["N", 0.0, 0.0, 0.1722], ["N", 0.1667, 0.3333, 0.1722], ["N", 0.3333, 0.6667, 0.1722], ["N", 0.3333, 0.1667, 0.1722], ["N", 0.5, 0.5, 0.1722], ["N", 0.6667, 0.8333, 0.1722], ["N", 0.5, 0.0, 0.1722], ["N", 0.6667, 0.3333, 0.1722], ["N", 0.8333, 0.6667, 0.1722], ["N", 0.8333, 0.1667, 0.1722], ["Ga", 0.0, 0.5, 0.2122], ["Ga", 0.1667, 0.8333, 0.2122], ["Ga", 0.0, 0.0, 0.2122], ["Ga", 0.1667, 0.3333, 0.2122], ["Ga", 0.3333, 0.6667, 0.2122], ["Ga", 0.3333, 0.1667, 0.2122], ["Ga", 0.5, 0.5, 0.2122], ["Ga", 0.6667, 0.8333, 0.2122], ["Ga", 0.5, 0.0, 0.2122], ["Ga", 0.6667, 0.3333, 0.2122], ["Ga", 0.8333, 0.6667, 0.2122], ["Ga", 0.8333, 0.1667, 0.2122], ["N", 0.1667, 0.6667, 0.2253], ["N", 0.3333, 1.0, 0.2253], ["N", 0.1667, 0.1667, 0.2253], ["N", 0.3333, 0.5, 0.2253], ["N", 0.5, 0.8333, 0.2253], ["N", 0.5, 0.3333, 0.2253], ["N", 0.6667, 0.6667, 0.2253], ["N", 0.8333, 1.0, 0.2253], ["N", 0.6667, 0.1667, 0.2253], ["N", 0.8333, 0.5, 0.2253], ["N", 0.0, 0.8333, 0.2253], ["N", 1.0, 0.3333, 0.2253], ["H", 0.3333, 1.0, 0.2461], ["H", 0.1667, 0.1667, 0.2461], ["H", 0.3333, 0.5, 0.2461], ["H", 0.5, 0.8333, 0.2461], ["H", 0.6667, 0.6667, 0.2461], ["H", 0.6667, 0.1667, 0.2461], ["H", 0.8333, 0.5, 0.2461], ["H", 0.0, 0.8333, 0.2461], ["H", 1.0, 0.3333, 0.2461], ["O", 0.7, 0.6997, 0.9128], ["O", 0.6635, 0.8307, 0.963], ["N", 0.2835, 0.2505, 0.6636], ["O", 0.2017, 0.961, 0.7542], ["Mg", 0.3139, 0.9015, 0.8436], ["Mg", 0.5902, 0.5727, 0.678], ["Mg", 0.7097, 0.3717, 0.8921], ["N", 0.806, 0.1565, 0.816], ["Mg", 0.5103, 0.0057, 0.8947], ["Mg", 0.83, 0.3081, 0.7403], ["Zn", 0.001, 0.1492, 0.6209], ["Mg", 0.3674, 0.1969, 0.8915], ["O", 0.0207, 0.3496, 0.9161], ["Zn", 0.7014, 0.8667, 0.6839], ["Zn", 0.8238, 0.1748, 0.9112], ["Mg", 0.3338, 0.3328, 0.6252], ["N", 0.6569, 0.1887, 0.911], ["N", 0.6258, 0.8091, 0.7224], ["Mg", 0.6763, 0.8577, 0.8948], ["N", 0.2155, 0.0025, 0.8165], ["O", 0.8691, 0.0736, 0.6903], ["O", 0.3389, 0.1715, 0.6092], ["Mg", 0.9105, 0.5824, 0.7399], ["Mg", 0.1797, 0.2177, 0.8458], ["Mg", 0.2371, 0.795, 0.7424], ["Mg", 0.998, 0.4995, 0.8991], ["O", 0.6391, 0.4282, 0.6667], ["Mg", 0.4855, 0.1497, 0.6262], ["O", 0.0048, 0.512, 0.9633], ["O", 0.0067, 0.008, 0.962], ["Mg", 0.6733, 0.9945, 0.6258], ["O", 0.8782, 0.7238, 0.7233], ["O", 0.2003, 0.1936, 0.9111], ["Zn", 0.8613, 0.7003, 0.8946], ["N", 0.2709, 0.2645, 0.7625], ["Mg", 0.4885, 0.6653, 0.6303], ["Zn", 0.7923, 0.4269, 0.6849], ["Zn", 0.0849, 0.2135, 0.744], ["Zn", 0.3164, 0.3864, 0.7898], ["O", 0.8805, 0.4278, 0.8667], ["Mg", 0.3901, 0.865, 0.6377], ["N", 0.9437, 0.0197, 0.7606], ["Mg", 0.7759, 0.8229, 0.7829], ["O", 0.4285, 0.126, 0.711], ["Mg", 0.0252, 0.9144, 0.7341], ["O", 0.6645, 0.9075, 0.8563], ["O", 0.0189, 0.7003, 0.6633], ["O", 0.9917, 0.3219, 0.7617], ["Zn", 0.9879, 0.4793, 0.784], ["O", 0.6596, 0.319, 0.6113], ["Mg", 0.6807, 0.5171, 0.9422], ["O", 0.5316, 0.3715, 0.9086], ["Mg", 0.0267, 0.0218, 0.8974], ["O", 0.1677, 0.3367, 0.6107], ["O", 0.0219, 0.049, 0.8586], ["Mg", 0.933, 0.7836, 0.6845], ["Zn", 0.3471, 0.8274, 0.9453], ["Zn", 0.5357, 0.1839, 0.9444], ["Mg", 0.1672, 0.9996, 0.946], ["Mg", 0.3291, 0.6844, 0.8947], ["O", 0.1224, 0.3509, 0.8569], ["O", 0.7616, 0.75, 0.6652], ["N", 0.5052, 0.5056, 0.6145], ["O", 0.0491, 0.4963, 0.8194], ["O", 0.3462, 0.1697, 0.9593], ["O", 0.6667, 0.8259, 0.6118], ["Mg", 0.6729, 0.6538, 0.732], ["Mg", 0.6972, 0.0986, 0.6847], ["O", 0.3321, 0.6591, 0.9632], ["N", 0.842, 0.1609, 0.6118], ["Mg", 0.4082, 0.1686, 0.8284], ["O", 0.5152, 0.0064, 0.6101], ["N", 0.8276, 0.1686, 0.9593], ["O", 0.9918, 0.7497, 0.8642], ["N", 0.1497, 0.3246, 0.711], ["Mg", 0.4932, 0.763, 0.7605], ["Mg", 0.1621, 0.8158, 0.8905], ["O", 0.0453, 0.8682, 0.9152], ["N", 0.2372, 0.7043, 0.8591], ["N", 0.4997, 0.8412, 0.9157], ["Mg", 0.1259, 0.4855, 0.7362], ["O", 0.7094, 0.127, 0.7257], ["Mg", 0.497, 0.6745, 0.943], ["Mg", 0.1758, 0.3513, 0.8954], ["Mg", 0.1629, 0.5029, 0.9456], ["Mg", 0.3598, 0.1621, 0.7454], ["Mg", 0.9742, 0.3083, 0.6862], ["O", 0.5069, 0.5088, 0.9599], ["O", 0.6799, 0.6253, 0.7706], ["Mg", 0.6525, 0.2232, 0.8002], ["O", 0.7948, 0.4146, 0.7689], ["O", 0.6725, 0.3554, 0.9634], ["Mg", 0.4243, 0.7201, 0.7038], ["O", 0.8471, 0.8566, 0.8199], ["O", 0.0974, 0.9648, 0.6963], ["O", 0.9891, 0.4933, 0.6103], ["Mg", 0.8273, 0.8168, 0.6272], ["Mg", 0.2307, 0.5393, 0.8367], ["Mg", 0.639, 0.4408, 0.7794], ["O", 0.5991, 0.8164, 0.7965], ["O", 0.483, 0.0361, 0.8211], ["Mg", 0.1014, 0.6128, 0.6844], ["Mg", 0.1381, 0.0507, 0.7826], ["O", 0.1586, 0.6646, 0.9166], ["Zn", 0.8997, 0.1422, 0.7847], ["O", 0.4953, 0.0054, 0.9634], ["Mg", 0.2802, 0.9605, 0.6898], ["O", 0.3366, 0.9988, 0.6515], ["O", 0.1212, 0.4684, 0.6642], ["Mg", 0.6618, 0.4826, 0.627], ["N", 0.0162, 0.9849, 0.6162], ["Mg", 0.4993, 0.4437, 0.8363], ["Zn", 0.9808, 0.6413, 0.6281], ["Mg", 0.0125, 0.6801, 0.9439], ["Mg", 0.8343, 0.3497, 0.9488], ["Mg", 0.6434, 0.7477, 0.8328], ["Zn", 0.8325, 0.8406, 0.9467], ["O", 0.2686, 0.7772, 0.7025], ["O", 0.1818, 0.8417, 0.9621], ["O", 0.8445, 0.6795, 0.9622], ["O", 0.6027, 0.6015, 0.8583], ["Mg", 0.5279, 0.5358, 0.8937], ["O", 0.3494, 0.519, 0.9093], ["Mg", 0.2021, 0.0561, 0.6381], ["Mg", 0.0232, 0.6084, 0.847], ["O", 0.3657, 0.4948, 0.8189], ["Mg", 0.8523, 0.0171, 0.8404], ["O", 0.8304, 0.6529, 0.6108], ["O", 0.417, 0.8898, 0.7598], ["O", 0.4373, 0.6103, 0.6714], ["Mg", 0.2655, 0.4251, 0.6756], ["N", 0.9377, 0.4599, 0.7107], ["Zn", 0.1266, 0.154, 0.6898], ["O", 0.8479, 0.53, 0.9167], ["Mg", 0.938, 0.3263, 0.8414], ["O", 0.7941, 0.2721, 0.6653], ["O", 0.5102, 0.1725, 0.769], ["N", 0.325, 0.6861, 0.6156], ["O", 0.3376, 0.5977, 0.739], ["Mg", 0.0063, 0.1774, 0.9468], ["O", 0.0876, 0.6257, 0.757], ["O", 0.3682, 0.2735, 0.8558], ["Zn", 0.6176, 0.9715, 0.819], ["Mg", 0.1592, 0.501, 0.6258], ["Mg", 0.6503, 0.9894, 0.9469], ["O", 0.5818, 0.9301, 0.6621], ["O", 0.5737, 0.3443, 0.8145], ["Mg", 0.5262, 0.0615, 0.7385], ["Mg", 0.4607, 0.2901, 0.6877], ["O", 0.1804, 0.3407, 0.9615], ["Mg", 0.7954, 0.0062, 0.729], ["Mg", 0.3573, 0.9844, 0.7865], ["Zn", 0.8244, 0.3096, 0.6264], ["O", 0.8561, 0.016, 0.9114], ["Mg", 0.3442, 0.3386, 0.9421], ["Mg", 0.0231, 0.8965, 0.8372], ["O", 0.5239, 0.4672, 0.7139], ["Mg", 0.3486, 0.4287, 0.7316], ["O", 0.3397, 0.004, 0.8813]]}, "structure_after_r2scan": {"lattice_angstrom": [[9.567, 5.524, 0.0], [-9.567, 5.524, 0.0], [0.0, 0.0, 48.955]], "sites_fractional": [["Ga", 0.9948, 0.4944, 0.5716], ["Ga", 0.1673, 0.8309, 0.5662], ["Ga", 0.003, 0.9949, 0.5767], ["Ga", 0.1677, 0.3346, 0.5722], ["Ga", 0.3339, 0.6704, 0.5774], ["Ga", 0.3327, 0.1677, 0.572], ["Ga", 0.499, 0.5014, 0.5765], ["Ga", 0.6664, 0.83, 0.5733], ["Ga", 0.5034, 0.9976, 0.5726], ["Ga", 0.6624, 0.3268, 0.5725], ["Ga", 0.8289, 0.6599, 0.5721], ["Ga", 0.8351, 0.1622, 0.5737], ["N", 0.1646, 0.6624, 0.56], ["N", 0.3349, 0.9991, 0.5599], ["N", 0.1639, 0.1636, 0.5602], ["N", 0.334, 0.5037, 0.5608], ["N", 0.4997, 0.8306, 0.5602], ["N", 0.4998, 0.334, 0.5599], ["N", 0.6659, 0.6642, 0.5601], ["N", 0.8365, 0.9947, 0.5605], ["N", 0.668, 0.1643, 0.5595], ["N", 0.8293, 0.4949, 0.5596], ["N", 0.9983, 0.8288, 0.5603], ["N", 0.9997, 0.3316, 0.5594], ["Ga", 0.1674, 0.6642, 0.5196], ["Ga", 0.3357, 0.002, 0.5194], ["Ga", 0.1654, 0.1661, 0.5205], ["Ga", 0.3343, 0.5012, 0.5212], ["Ga", 0.4998, 0.8321, 0.5206], ["Ga", 0.5005, 0.335, 0.5205], ["Ga", 0.6653, 0.6659, 0.5205], ["Ga", 0.8337, 0.9992, 0.5209], ["Ga", 0.6676, 0.1668, 0.5201], ["Ga", 0.8324, 0.4991, 0.5198], ["Ga", 0.9978, 0.8336, 0.5197], ["Ga", 0.9999, 0.3323, 0.52], ["N", 0.0, 0.5, 0.507], ["N", 0.1667, 0.8333, 0.507], ["N", 0.0, 0.0, 0.507], ["N", 0.1667, 0.3333, 0.507], ["N", 0.3333, 0.6667, 0.507], ["N", 0.3333, 0.1667, 0.507], ["N", 0.5, 0.5, 0.507], ["N", 0.6667, 0.8333, 0.507], ["N", 0.5, 0.0, 0.507], ["N", 0.6667, 0.3333, 0.507], ["N", 0.8333, 0.6667, 0.507], ["N", 0.8333, 0.1667, 0.507], ["Ga", 0.0, 0.5, 0.467], ["Ga", 0.1667, 0.8333, 0.467], ["Ga", 0.0, 0.0, 0.467], ["Ga", 0.1667, 0.3333, 0.467], ["Ga", 0.3333, 0.6667, 0.467], ["Ga", 0.3333, 0.1667, 0.467], ["Ga", 0.5, 0.5, 0.467], ["Ga", 0.6667, 0.8333, 0.467], ["Ga", 0.5, 0.0, 0.467], ["Ga", 0.6667, 0.3333, 0.467], ["Ga", 0.8333, 0.6667, 0.467], ["Ga", 0.8333, 0.1667, 0.467], ["N", 0.1667, 0.6667, 0.454], ["N", 0.3333, 1.0, 0.454], ["N", 0.1667, 0.1667, 0.454], ["N", 0.3333, 0.5, 0.454], ["N", 0.5, 0.8333, 0.454], ["N", 0.5, 0.3333, 0.454], ["N", 0.6667, 0.6667, 0.454], ["N", 0.8333, 1.0, 0.454], ["N", 0.6667, 0.1667, 0.454], ["N", 0.8333, 0.5, 0.454], ["N", 0.0, 0.8333, 0.454], ["N", 1.0, 0.3333, 0.454], ["Ga", 0.1667, 0.6667, 0.414], ["Ga", 0.3333, 1.0, 0.414], ["Ga", 0.1667, 0.1667, 0.414], ["Ga", 0.3333, 0.5, 0.414], ["Ga", 0.5, 0.8333, 0.414], ["Ga", 0.5, 0.3333, 0.414], ["Ga", 0.6667, 0.6667, 0.414], ["Ga", 0.8333, 1.0, 0.414], ["Ga", 0.6667, 0.1667, 0.414], ["Ga", 0.8333, 0.5, 0.414], ["Ga", 0.0, 0.8333, 0.414], ["Ga", 1.0, 0.3333, 0.414], ["N", 0.0, 0.5, 0.4009], ["N", 0.1667, 0.8333, 0.4009], ["N", 0.0, 0.0, 0.4009], ["N", 0.1667, 0.3333, 0.4009], ["N", 0.3333, 0.6667, 0.4009], ["N", 0.3333, 0.1667, 0.4009], ["N", 0.5, 0.5, 0.4009], ["N", 0.6667, 0.8333, 0.4009], ["N", 0.5, 0.0, 0.4009], ["N", 0.6667, 0.3333, 0.4009], ["N", 0.8333, 0.6667, 0.4009], ["N", 0.8333, 0.1667, 0.4009], ["Ga", 0.0, 0.5, 0.3609], ["Ga", 0.1667, 0.8333, 0.3609], ["Ga", 0.0, 0.0, 0.3609], ["Ga", 0.1667, 0.3333, 0.3609], ["Ga", 0.3333, 0.6667, 0.3609], ["Ga", 0.3333, 0.1667, 0.3609], ["Ga", 0.5, 0.5, 0.3609], ["Ga", 0.6667, 0.8333, 0.3609], ["Ga", 0.5, 0.0, 0.3609], ["Ga", 0.6667, 0.3333, 0.3609], ["Ga", 0.8333, 0.6667, 0.3609], ["Ga", 0.8333, 0.1667, 0.3609], ["N", 0.1667, 0.6667, 0.3478], ["N", 0.3333, 1.0, 0.3478], ["N", 0.1667, 0.1667, 0.3478], ["N", 0.3333, 0.5, 0.3478], ["N", 0.5, 0.8333, 0.3478], ["N", 0.5, 0.3333, 0.3478], ["N", 0.6667, 0.6667, 0.3478], ["N", 0.8333, 1.0, 0.3478], ["N", 0.6667, 0.1667, 0.3478], ["N", 0.8333, 0.5, 0.3478], ["N", 0.0, 0.8333, 0.3478], ["N", 1.0, 0.3333, 0.3478], ["H", 0.3333, 1.0, 0.327], ["H", 0.1667, 0.1667, 0.327], ["H", 0.3333, 0.5, 0.327], ["H", 0.5, 0.8333, 0.327], ["H", 0.6667, 0.6667, 0.327], ["H", 0.6667, 0.1667, 0.327], ["H", 0.8333, 0.5, 0.327], ["H", 0.0, 0.8333, 0.327], ["H", 1.0, 0.3333, 0.327], ["Ga", 0.0007, 0.5027, 0.0016], ["Ga", 0.1696, 0.8361, 0.0002], ["Ga", 0.9998, 0.0025, 0.0008], ["Ga", 0.1687, 0.3366, 0.9998], ["Ga", 0.3333, 0.6677, 0.0012], ["Ga", 0.3362, 0.1689, 0.9985], ["Ga", 0.5009, 0.5031, 0.9986], ["Ga", 0.6668, 0.8344, 0.0009], ["Ga", 0.4994, 0.0041, 0.0016], ["Ga", 0.667, 0.3378, 0.001], ["Ga", 0.8348, 0.6702, 0.0002], ["Ga", 0.8306, 0.1672, 0.9975], ["N", 0.1682, 0.6701, 0.0137], ["N", 0.3326, 0.0037, 0.0134], ["N", 0.1697, 0.1693, 0.0123], ["N", 0.3355, 0.5017, 0.0131], ["N", 0.5001, 0.8359, 0.0134], ["N", 0.4984, 0.336, 0.0125], ["N", 0.6665, 0.667, 0.013], ["N", 0.8332, 0.0017, 0.0132], ["N", 0.6669, 0.1706, 0.0134], ["N", 0.834, 0.504, 0.0137], ["N", 0.0023, 0.8362, 0.013], ["N", 0.0006, 0.334, 0.0129], ["Ga", 0.1669, 0.6673, 0.0533], ["Ga", 0.3331, 0.0009, 0.0531], ["Ga", 0.1676, 0.1673, 0.0526], ["Ga", 0.3338, 0.4998, 0.0529], ["Ga", 0.5002, 0.8337, 0.0532], ["Ga", 0.4993, 0.3336, 0.0526], ["Ga", 0.6664, 0.6663, 0.0529], ["Ga", 0.8334, 0.0008, 0.0529], ["Ga", 0.6676, 0.1674, 0.053], ["Ga", 0.8333, 0.5006, 0.0533], ["Ga", 0.0003, 0.8336, 0.0529], ["Ga", 0.9997, 0.3326, 0.0526], ["N", 0.0, 0.5, 0.0661], ["N", 0.1667, 0.8333, 0.0661], ["N", 0.0, 0.0, 0.0661], ["N", 0.1667, 0.3333, 0.0661], ["N", 0.3333, 0.6667, 0.0661], ["N", 0.3333, 0.1667, 0.0661], ["N", 0.5, 0.5, 0.0661], ["N", 0.6667, 0.8333, 0.0661], ["N", 0.5, 0.0, 0.0661], ["N", 0.6667, 0.3333, 0.0661], ["N", 0.8333, 0.6667, 0.0661], ["N", 0.8333, 0.1667, 0.0661], ["Ga", 0.0, 0.5, 0.1061], ["Ga", 0.1667, 0.8333, 0.1061], ["Ga", 0.0, 0.0, 0.1061], ["Ga", 0.1667, 0.3333, 0.1061], ["Ga", 0.3333, 0.6667, 0.1061], ["Ga", 0.3333, 0.1667, 0.1061], ["Ga", 0.5, 0.5, 0.1061], ["Ga", 0.6667, 0.8333, 0.1061], ["Ga", 0.5, 0.0, 0.1061], ["Ga", 0.6667, 0.3333, 0.1061], ["Ga", 0.8333, 0.6667, 0.1061], ["Ga", 0.8333, 0.1667, 0.1061], ["N", 0.1667, 0.6667, 0.1192], ["N", 0.3333, 1.0, 0.1192], ["N", 0.1667, 0.1667, 0.1192], ["N", 0.3333, 0.5, 0.1192], ["N", 0.5, 0.8333, 0.1192], ["N", 0.5, 0.3333, 0.1192], ["N", 0.6667, 0.6667, 0.1192], ["N", 0.8333, 1.0, 0.1192], ["N", 0.6667, 0.1667, 0.1192], ["N", 0.8333, 0.5, 0.1192], ["N", 0.0, 0.8333, 0.1192], ["N", 1.0, 0.3333, 0.1192], ["Ga", 0.1667, 0.6667, 0.1592], ["Ga", 0.3333, 1.0, 0.1592], ["Ga", 0.1667, 0.1667, 0.1592], ["Ga", 0.3333, 0.5, 0.1592], ["Ga", 0.5, 0.8333, 0.1592], ["Ga", 0.5, 0.3333, 0.1592], ["Ga", 0.6667, 0.6667, 0.1592], ["Ga", 0.8333, 1.0, 0.1592], ["Ga", 0.6667, 0.1667, 0.1592], ["Ga", 0.8333, 0.5, 0.1592], ["Ga", 0.0, 0.8333, 0.1592], ["Ga", 1.0, 0.3333, 0.1592], ["N", 0.0, 0.5, 0.1722], ["N", 0.1667, 0.8333, 0.1722], ["N", 0.0, 0.0, 0.1722], ["N", 0.1667, 0.3333, 0.1722], ["N", 0.3333, 0.6667, 0.1722], ["N", 0.3333, 0.1667, 0.1722], ["N", 0.5, 0.5, 0.1722], ["N", 0.6667, 0.8333, 0.1722], ["N", 0.5, 0.0, 0.1722], ["N", 0.6667, 0.3333, 0.1722], ["N", 0.8333, 0.6667, 0.1722], ["N", 0.8333, 0.1667, 0.1722], ["Ga", 0.0, 0.5, 0.2122], ["Ga", 0.1667, 0.8333, 0.2122], ["Ga", 0.0, 0.0, 0.2122], ["Ga", 0.1667, 0.3333, 0.2122], ["Ga", 0.3333, 0.6667, 0.2122], ["Ga", 0.3333, 0.1667, 0.2122], ["Ga", 0.5, 0.5, 0.2122], ["Ga", 0.6667, 0.8333, 0.2122], ["Ga", 0.5, 0.0, 0.2122], ["Ga", 0.6667, 0.3333, 0.2122], ["Ga", 0.8333, 0.6667, 0.2122], ["Ga", 0.8333, 0.1667, 0.2122], ["N", 0.1667, 0.6667, 0.2253], ["N", 0.3333, 1.0, 0.2253], ["N", 0.1667, 0.1667, 0.2253], ["N", 0.3333, 0.5, 0.2253], ["N", 0.5, 0.8333, 0.2253], ["N", 0.5, 0.3333, 0.2253], ["N", 0.6667, 0.6667, 0.2253], ["N", 0.8333, 1.0, 0.2253], ["N", 0.6667, 0.1667, 0.2253], ["N", 0.8333, 0.5, 0.2253], ["N", 0.0, 0.8333, 0.2253], ["N", 1.0, 0.3333, 0.2253], ["H", 0.3333, 1.0, 0.2461], ["H", 0.1667, 0.1667, 0.2461], ["H", 0.3333, 0.5, 0.2461], ["H", 0.5, 0.8333, 0.2461], ["H", 0.6667, 0.6667, 0.2461], ["H", 0.6667, 0.1667, 0.2461], ["H", 0.8333, 0.5, 0.2461], ["H", 0.0, 0.8333, 0.2461], ["H", 1.0, 0.3333, 0.2461], ["O", 0.6874, 0.6932, 0.9119], ["O", 0.6583, 0.8274, 0.9628], ["N", 0.27, 0.2407, 0.6634], ["O", 0.1829, 0.9446, 0.7531], ["Mg", 0.2984, 0.8945, 0.8432], ["Mg", 0.5738, 0.5572, 0.6775], ["Mg", 0.6975, 0.3692, 0.8929], ["N", 0.7931, 0.1523, 0.8159], ["Mg", 0.5021, 0.0029, 0.894], ["Mg", 0.8121, 0.2956, 0.74], ["Zn", 0.9985, 0.1457, 0.6214], ["Mg", 0.3547, 0.1923, 0.8911], ["O", 0.0059, 0.3478, 0.9179], ["Zn", 0.6842, 0.8515, 0.6836], ["Zn", 0.812, 0.167, 0.912], ["Mg", 0.3289, 0.3287, 0.6253], ["N", 0.6474, 0.1848, 0.9107], ["N", 0.6082, 0.797, 0.7224], ["Mg", 0.6674, 0.855, 0.8951], ["N", 0.202, 0.9813, 0.8153], ["O", 0.8534, 0.0603, 0.6902], ["O", 0.337, 0.1689, 0.6094], ["Mg", 0.8942, 0.5689, 0.7386], ["Mg", 0.1728, 0.2467, 0.8453], ["Mg", 0.2185, 0.7811, 0.7424], ["Mg", 0.9895, 0.4952, 0.8979], ["O", 0.6212, 0.412, 0.6661], ["Mg", 0.4835, 0.148, 0.6267], ["O", 0.0003, 0.5117, 0.9639], ["O", 0.0032, 0.0078, 0.9623], ["Mg", 0.669, 0.9915, 0.626], ["O", 0.8606, 0.7111, 0.7229], ["O", 0.189, 0.1904, 0.9119], ["Zn", 0.8563, 0.7002, 0.8961], ["N", 0.2508, 0.2445, 0.7606], ["Mg", 0.4825, 0.6622, 0.6306], ["Zn", 0.7751, 0.4119, 0.684], ["Zn", 0.0644, 0.196, 0.7426], ["Zn", 0.2794, 0.3591, 0.7883], ["O", 0.8609, 0.4299, 0.8666], ["Mg", 0.3851, 0.8613, 0.6374], ["N", 0.9254, 0.0064, 0.7604], ["Mg", 0.7622, 0.8174, 0.7832], ["O", 0.4127, 0.1094, 0.7105], ["Mg", 0.0076, 0.9019, 0.7335], ["O", 0.6603, 0.9087, 0.857], ["O", 0.0052, 0.6895, 0.6634], ["O", 0.9747, 0.31, 0.7616], ["Zn", 0.9702, 0.468, 0.7837], ["O", 0.6565, 0.317, 0.611], ["Mg", 0.6752, 0.5166, 0.9423], ["O", 0.5192, 0.3686, 0.9083], ["Mg", 0.0206, 0.0214, 0.8959], ["O", 0.1645, 0.3342, 0.6106], ["O", 0.0233, 0.0621, 0.857], ["Mg", 0.9171, 0.7714, 0.684], ["Zn", 0.3403, 0.8264, 0.9451], ["Zn", 0.5312, 0.1811, 0.9443], ["Mg", 0.1614, 0.9989, 0.9456], ["Mg", 0.3183, 0.6813, 0.8948], ["O", 0.0944, 0.3553, 0.8609], ["O", 0.7456, 0.7355, 0.6647], ["N", 0.4999, 0.5031, 0.6147], ["O", 0.0267, 0.4931, 0.8195], ["O", 0.3418, 0.1683, 0.9591], ["O", 0.6619, 0.8232, 0.6117], ["Mg", 0.6563, 0.6434, 0.7317], ["Mg", 0.6808, 0.0846, 0.6847], ["O", 0.3275, 0.659, 0.9634], ["N", 0.8391, 0.157, 0.6119], ["Mg", 0.386, 0.1574, 0.8276], ["O", 0.5116, 0.0046, 0.6102], ["N", 0.8205, 0.1639, 0.9594], ["O", 0.9794, 0.7536, 0.8645], ["N", 0.1317, 0.3133, 0.7104], ["Mg", 0.4784, 0.7483, 0.7606], ["Mg", 0.1519, 0.8115, 0.8905], ["O", 0.0359, 0.867, 0.9152], ["N", 0.2178, 0.6989, 0.86], ["N", 0.4911, 0.8383, 0.9156], ["Mg", 0.1091, 0.4711, 0.7359], ["O", 0.6934, 0.1137, 0.7257], ["Mg", 0.4903, 0.6717, 0.9429], ["Mg", 0.1604, 0.3477, 0.8975], ["Mg", 0.1576, 0.504, 0.9457], ["Mg", 0.3428, 0.1437, 0.7447], ["Mg", 0.9572, 0.2954, 0.6857], ["O", 0.5018, 0.507, 0.96], ["O", 0.6607, 0.6202, 0.7708], ["Mg", 0.6321, 0.2137, 0.7994], ["O", 0.7754, 0.4047, 0.768], ["O", 0.6699, 0.3541, 0.9631], ["Mg", 0.4073, 0.705, 0.7042], ["O", 0.8385, 0.8571, 0.8201], ["O", 0.0813, 0.9523, 0.6958], ["O", 0.9841, 0.4897, 0.61], ["Mg", 0.8207, 0.8119, 0.6271], ["Mg", 0.2035, 0.5322, 0.8379], ["Mg", 0.6239, 0.4367, 0.7788], ["O", 0.5827, 0.8069, 0.7975], ["O", 0.4724, 0.0318, 0.8217], ["Mg", 0.0849, 0.5989, 0.684], ["Mg", 0.1224, 0.0335, 0.7821], ["O", 0.1488, 0.66, 0.9169], ["Zn", 0.8847, 0.1331, 0.7844], ["O", 0.4893, 0.003, 0.9637], ["Mg", 0.2632, 0.9452, 0.6892], ["O", 0.3285, 0.9922, 0.6515], ["O", 0.1044, 0.4557, 0.6635], ["Mg", 0.6568, 0.4791, 0.6269], ["N", 0.0114, 0.9792, 0.616], ["Mg", 0.4731, 0.4315, 0.8351], ["Zn", 0.9758, 0.6376, 0.6277], ["Mg", 0.0065, 0.6768, 0.9441], ["Mg", 0.834, 0.3493, 0.9483], ["Mg", 0.6389, 0.7508, 0.8336], ["Zn", 0.8298, 0.8431, 0.9465], ["O", 0.2517, 0.7619, 0.7026], ["O", 0.1762, 0.8411, 0.9619], ["O", 0.8394, 0.6802, 0.9621], ["O", 0.5637, 0.5925, 0.8565], ["Mg", 0.5144, 0.532, 0.8932], ["O", 0.3372, 0.5153, 0.9102], ["Mg", 0.1966, 0.0523, 0.6379], ["Mg", 0.0025, 0.6089, 0.8465], ["O", 0.2982, 0.4335, 0.8212], ["Mg", 0.8465, 0.0205, 0.8403], ["O", 0.8252, 0.6493, 0.6107], ["O", 0.3985, 0.8712, 0.7597], ["O", 0.4217, 0.5968, 0.6717], ["Mg", 0.2482, 0.4122, 0.6751], ["N", 0.9199, 0.445, 0.71], ["Zn", 0.1092, 0.1412, 0.6889], ["O", 0.8409, 0.5284, 0.917], ["Mg", 0.914, 0.324, 0.8417], ["O", 0.7753, 0.2561, 0.6647], ["O", 0.4909, 0.1522, 0.7686], ["N", 0.3194, 0.6825, 0.6155], ["O", 0.3212, 0.5805, 0.7398], ["Mg", 0.001, 0.1752, 0.947], ["O", 0.0694, 0.6113, 0.7562], ["O", 0.3494, 0.2621, 0.8555], ["Zn", 0.6066, 0.9676, 0.8195], ["Mg", 0.1527, 0.4966, 0.6255], ["Mg", 0.6411, 0.9842, 0.9473], ["O", 0.5694, 0.9182, 0.6615], ["O", 0.5499, 0.3359, 0.813], ["Mg", 0.5085, 0.043, 0.7382], ["Mg", 0.4447, 0.275, 0.6876], ["O", 0.1755, 0.3401, 0.9615], ["Mg", 0.7782, 0.9925, 0.7287], ["Mg", 0.3443, 0.9688, 0.7866], ["Zn", 0.8199, 0.3058, 0.6262], ["O", 0.85, 0.011, 0.9113], ["Mg", 0.3397, 0.3372, 0.942], ["Mg", 0.0173, 0.9011, 0.8371], ["O", 0.5094, 0.454, 0.7139], ["Mg", 0.3311, 0.4126, 0.731], ["O", 0.3286, 0.9992, 0.8819]]}, "definitions": "The barrier for holes is the channel's valence edge less the insulator's, and that for electrons is the insulator's conduction edge less the channel's. By our own rule, the glass's valence edge passes over one filled level for every 20 anions, which in oxides usually puts it 0.2 to 0.7 eV under the highest, and with nitrogen can put it further. Its conduction edge passes over up to as many empty levels that are spread over fewer than ten atoms.", "notes_on_the_results": {"known_limit": "Against 12 measured cases on GaN and SiC, ten of this method's conduction edges were within about 0.8 eV, as often high as low. MgO's was about 3 eV too low, and that of an oxide of Al and Ti 1.5 eV too high. So a change in the barrier for electrons between insulators was no better than predicting none. "}, "run_times": ["r²SCAN and HSE06 on the channel's crystal (4 atoms): 11 s on 16 vCPUs (Intel Xeon).", "melt, quench and vibrations of the glass with PET-MAD, 6 runs (143 atoms): 3,394 to 4,141 s each on 4 vCPUs (AMD EPYC).", "r²SCAN relaxation of the glass in the DFT code, 6 runs (143 atoms): 198 to 308 s each on 16 vCPUs (AMD EPYC, Intel Xeon).", "levels of the glass in the DFT code, once with HSE06 and twice with dielectric-dependent PBE0, 6 runs (143 atoms): 400 to 1,102 s each on 16 vCPUs (AMD EPYC, Intel Xeon).", "melt and quench of the insulator on the channel with PET-MAD, 10 runs (327 atoms): 713 to 2,535 s each on 16 vCPUs (AMD EPYC, Intel Xeon).", "r²SCAN relaxation of the stack in the DFT code, 10 runs (417 atoms): 331 to 1,284 s each on 16 vCPUs (AMD EPYC, Intel Xeon)."]}